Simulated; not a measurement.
{"formula": "Fe5Ir4", "space_group": "I4/mmm", "property": "Mössbauer parameters", "of": {"nucleus": "193Ir"}, "method": {"name": "r²SCAN", "program": "dft", "known_error": "These runs use the DFT code's usual PAW data, as the ground state did."}, "notes": ["The hyperfine field rests on the calculated magnetic order, leaves out its orbital and dipolar parts, which can be as large, and isn't given as a value. It has hardly been tested at this nucleus, and may be several times off.", "Spin–orbit coupling is left out, which can move the gradients at and beside Ir. In our tests it moved some heavy elements' by next to nothing, and Bi's in Bi₂Se₃ by over half.", "The gradients are those of the magnetic state, whose order, uneven filling of the orbitals or slight distortion can give a site a gradient or an asymmetry that the structure's symmetry forbids.", "The remaining notes are on the crystal's structure and ground state.", "r²SCAN puts the magnetic metals Cr, Fe and Co too low in energy beside many of their compounds, so one that has been made can seem unstable, most of all where that element is among its competing phases.", "r²SCAN can give a metal moments that are too large, or that the real one lacks, and can choose the wrong order."], "caution": "The crystal's structure or ground state is in some doubt; see the notes after the results.", "structure": {"cell": {"a": 8.178, "c": 3.552}, "sites": [["Fe", "2a", 0, 0, 0], ["Fe", "8i", 0.3333, 0, 0], ["Ir", "8h", 0.3368, 0.3368, 0]], "relaxed_in": "r²SCAN", "starting_structure": "a calculated one from the Alexandria database"}, "values": {"sites": {"Ir": {"isomer_shift_mm_per_s": 0.69, "quadrupole_splitting_mm_per_s": -0.71, "Vzz_1e21_V_per_m2": -4.34, "asymmetry": 0.63, "Vzz_axis": "at right angles to c", "contact_hyperfine_field_T": null}}}, "ground_state": {"method": "r²SCAN", "program": "dft", "energy_above_hull_meV_per_atom": 138, "magnetic_order": "antiferromagnetic"}, "notes_on_the_results": {"notes": ["The parameters are for atoms at rest. Velocities are for the γ ray of 73 keV. The splitting has the sign of eQVzz, for the ground level's tabulated quadrupole moment Q of +751 mb (Stone, IAEA, INDC(NDS)-0833, 2021).", "At Ir the calculation gives a contact hyperfine field of size 14.6 T.", "By Löwdin's projections in the DFT code, Ir's d orbitals hold 8.04 electrons, and dxy + dx²−y² − (dxz + dyz)/2 − dz² is +0.09, with z along the axis of Vzz. These counts move charge from anions to cations, so they compare only between sites with like neighbours, and to about 0.03 electron. A positive imbalance makes Vzz more positive, but uneven p orbitals, which aren't counted, often outweigh it.", "The isomer shift is against Ir metal, from the density at the nucleus by a straight line that is fitted to the measured shifts of 7 sites. So few sites make the known error itself unsure, and five of them are complex ions, which we calculated in salts of our own choice.", "The remaining notes are on the crystal's structure and ground state.", "In its magnetic order, a distortion strains the crystal by up to 0.6% and shifts atoms by up to 0.01 Å, which is averaged out in the structure that is given."]}, "run_times": {"this_property": ["r²SCAN single point with electric field gradients (18 atoms, 792 k-points, spin-polarised): 3.3 min on 16 vCPUs (Intel Xeon).", "r²SCAN single point with electric field gradients on a coarser k-mesh as a check (18 atoms, 400 k-points, spin-polarised): 61 s on 16 vCPUs (Intel Xeon).", "r²SCAN single point (18 atoms, 400 k-points, spin-polarised): 97 s on 16 vCPUs (AMD EPYC).", "Together these used 94 vCPU-minutes."]}}